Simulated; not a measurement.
{"series": "Guests put into the same voids of amorphous Ti₄₇N₃₃O₂₀", "what_changes": "the guest", "about": "These values are gathered from the members' own records, and the series may have further members that aren't given here. A pair of members is compared in the methods that have both. The methods disagree on it if two put it in opposite orders, each by more than any stated margin, and it's otherwise too close to tell if one is within that margin. Signs are counted likewise. A percentage is null where the mean size is within the margin. Agreement between methods doesn't show that they're right.", "quantities": [{"quantity": "the mean solution energy of an extra atom that was put into a void, against its element, in eV", "methods_and_checks": ["Plane-wave PAW DFT, on paths that a learned potential proposed, in cells of 100 to 120 atoms that learned potentials quenched. The other methods are single points on them, and PBEsol's and RPBE's are scaled to their own volumes. This missed its check. It rests on three loose measurements of Cu's activation energy, with a mark of 25% on average. The last probably includes the energy of solution, and our mean top over the element is 58% under it. We found no value that we could use for amorphous Ta–N, Ta–Si–N, Ti–Si–N, W–N or a carbide. In 32 scored cases in metallic glasses the same barrier was on average 53% off, and too low in all. So these single hops' barriers and rates shouldn't be taken for those of long-range diffusion. No solution energy was checked. Sites differ, so in nitrides and carbides a case's mean solution energy has a standard error of about 0.24 eV (34% of its typical size), and its mean barrier one of 0.23 eV (18%). In other hosts those are 0.16 eV (26%) and 0.18 eV (16%)."]}, {"quantity": "the mean barrier of the lowest single hop that was found from where it came to rest, in eV", "methods_and_checks": ["Plane-wave PAW DFT, on paths that a learned potential proposed, in cells of 100 to 120 atoms that learned potentials quenched. The other methods are single points on them, and PBEsol's and RPBE's are scaled to their own volumes. This missed its check. It rests on three loose measurements of Cu's activation energy, with a mark of 25% on average. The last probably includes the energy of solution, and our mean top over the element is 58% under it. We found no value that we could use for amorphous Ta–N, Ta–Si–N, Ti–Si–N, W–N or a carbide. In 32 scored cases in metallic glasses the same barrier was on average 53% off, and too low in all. So these single hops' barriers and rates shouldn't be taken for those of long-range diffusion. No solution energy was checked. Sites differ, so in nitrides and carbides a case's mean solution energy has a standard error of about 0.24 eV (34% of its typical size), and its mean barrier one of 0.23 eV (18%). In other hosts those are 0.16 eV (26%) and 0.18 eV (16%)."], "members": [{"member": "Li", "note": "Its record has doubts on 1 of 6 places.", "r²SCAN": 0.75, "PBEsol": 0.74, "RPBE": 0.73}, {"member": "Be", "note": "Its record has doubts on 1 of 6 places.", "r²SCAN": 0.98, "PBEsol": 0.92, "RPBE": 0.84}, {"member": "B", "note": "Its record has doubts on 1 of 6 places.", "PBEsol": 1.03}, {"member": "Na", "note": "Its record has doubts on 1 of 6 places.", "RPBE": 0.96}, {"member": "Mg", "note": "Its record has doubts on 2 of 6 places.", "r²SCAN": 1.18, "PBEsol": 1.23, "RPBE": 1.07}, {"member": "Al", "r²SCAN": 1.2, "PBEsol": 1.12}, {"member": "Si", "RPBE": 1.12}, {"member": "P", "note": "In 3 of 6 places it took a host atom's site. Its record has doubts on 2 of 6 places.", "PBEsol": 1.4, "RPBE": 1.54}, {"member": "Ti", "note": "Its record has doubts on 1 of 6 places.", "RPBE": 1.09}, {"member": "V", "note": "Its record has doubts on 1 of 6 places.", "PBEsol": 1.18}, {"member": "Cr"}, {"member": "Mn"}, {"member": "Fe"}, {"member": "Co"}, {"member": "Ni"}, {"member": "Cu", "note": "Its record has doubts on 1 of 6 places.", "r²SCAN": 0.91, "PBEsol": 0.86, "RPBE": 0.84}, {"member": "Zn", "note": "Its record has doubts on 2 of 6 places.", "PBEsol": 1.27, "RPBE": 1.23}, {"member": "Ga", "note": "In 1 of 6 places it took a host atom's site. Its record has doubts on 2 of 6 places.", "r²SCAN": 1.0, "PBEsol": 0.99, "RPBE": 0.84}, {"member": "Ge", "note": "In 1 of 6 places it took a host atom's site. Its record has doubts on 1 of 6 places.", "PBEsol": 1.34, "RPBE": 1.16}, {"member": "Y", "note": "In 1 of 6 places it took a host atom's site. Its record has doubts on 1 of 6 places.", "r²SCAN": 1.93, "PBEsol": 1.83, "RPBE": 1.65}, {"member": "Zr", "r²SCAN": 1.83, "PBEsol": 1.75}, {"member": "Nb", "note": "In 1 of 6 places it took a host atom's site. Its record has doubts on 2 of 6 places.", "r²SCAN": 1.41, "PBEsol": 1.44, "RPBE": 1.37}, {"member": "Mo", "note": "Its record has doubts on 2 of 6 places.", "RPBE": 1.41}, {"member": "Ru", "r²SCAN": 1.27, "PBEsol": 1.26}, {"member": "Rh", "note": "In 1 of 6 places it took a host atom's site. Its record has doubts on 2 of 6 places.", "r²SCAN": 1.21, "PBEsol": 1.21, "RPBE": 1.13}, {"member": "Pd", "note": "In 1 of 6 places it took a host atom's site. Its record has doubts on 1 of 6 places.", "RPBE": 1.12}, {"member": "Ag", "note": "Its record has doubts on 1 of 6 places.", "r²SCAN": 1.24, "PBEsol": 1.17}, {"member": "In", "note": "In 1 of 6 places it took a host atom's site. Its record has doubts on 2 of 6 places.", "r²SCAN": 1.74, "PBEsol": 1.65, "RPBE": 1.51}, {"member": "Sn", "note": "In 2 of 6 places it took a host atom's site. Its record has doubts on 2 of 6 places.", "r²SCAN": 2.27, "PBEsol": 2.18, "RPBE": 2.17}, {"member": "Sb", "note": "In 1 of 6 places it took a host atom's site. Its record has doubts on 2 of 6 places.", "r²SCAN": 2.45, "PBEsol": 2.39, "RPBE": 2.32}, {"member": "La", "note": "Its record has doubts on 3 of 6 places.", "r²SCAN": 1.72, "PBEsol": 1.68, "RPBE": 1.62}, {"member": "Hf", "note": "5 of 6 places gave a value.", "r²SCAN": 1.53, "RPBE": 1.33}, {"member": "Ta", "note": "In 1 of 6 places it took a host atom's site. Its record has doubts on 1 of 6 places.", "r²SCAN": 1.46, "PBEsol": 1.5, "RPBE": 1.38}, {"member": "W"}, {"member": "Re", "note": "Its record has doubts on 2 of 5 places.", "r²SCAN": 2.02, "RPBE": 1.99}, {"member": "Ir", "note": "Its record has doubts on 1 of 6 places.", "r²SCAN": 1.66, "PBEsol": 1.61, "RPBE": 1.65}, {"member": "Pt", "note": "In 2 of 6 places it took a host atom's site. Its record has doubts on 2 of 6 places.", "PBEsol": 2.14, "RPBE": 1.92}, {"member": "Au", "note": "In 1 of 6 places it took a host atom's site. Its record has doubts on 1 of 6 places.", "r²SCAN": 1.51, "PBEsol": 1.47, "RPBE": 1.47}, {"member": "Bi", "note": "In 1 of 6 places it took a host atom's site. Its record has doubts on 2 of 6 places.", "r²SCAN": 2.54, "PBEsol": 2.33, "RPBE": 2.21}]}, {"quantity": "the mean energy at that hop's top, against the guest's element, in eV", "methods_and_checks": ["Plane-wave PAW DFT, on paths that a learned potential proposed, in cells of 100 to 120 atoms that learned potentials quenched. The other methods are single points on them, and PBEsol's and RPBE's are scaled to their own volumes. This missed its check. It rests on three loose measurements of Cu's activation energy, with a mark of 25% on average. The last probably includes the energy of solution, and our mean top over the element is 58% under it. We found no value that we could use for amorphous Ta–N, Ta–Si–N, Ti–Si–N, W–N or a carbide. In 32 scored cases in metallic glasses the same barrier was on average 53% off, and too low in all. So these single hops' barriers and rates shouldn't be taken for those of long-range diffusion. No solution energy was checked. Sites differ, so in nitrides and carbides a case's mean solution energy has a standard error of about 0.24 eV (34% of its typical size), and its mean barrier one of 0.23 eV (18%). In other hosts those are 0.16 eV (26%) and 0.18 eV (16%)."]}]}